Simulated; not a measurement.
{"title": "Selective deposition: binding and first reactions of Hf(MeCp)₂Me(OMe) [methoxo(methyl)bis(methylcyclopentadienyl)hafnium] on methylated amorphous SiO₂ (a model of SiOCH), with 2.8 Si–CH₃ and 1.4 OH per nm²", "notation": "A star marks what is bound to the surface. MeCp is methylcyclopentadienyl, Me is methyl and OMe is methoxo.", "series": [{"series": "Selective deposition: Hf(MeCp)₂Me(OMe) [methoxo(methyl)bis(methylcyclopentadienyl)hafnium] on each surface", "what_changes": "the surface"}, {"series": "Selective deposition: each precursor on methylated amorphous SiO₂ (a model of SiOCH), with 2.8 Si–CH₃ and 1.4 OH per nm²", "what_changes": "the precursor"}], "method": {"slab": "The slab was cut from a glass that the learned potential PET-MAD-S 1.6 quenched from the melt, and that r²SCAN+rVV10 relaxed to zero stress. Its lower part is held, and the cut bonds there are capped with H or OH. That potential chose which silanols to condense, and CH₃ then took the place of four of the six OH that were left. One OH lies in the open, and the other is sheltered, on a Si that also bears a CH₃. r²SCAN+rVV10 relaxed that, and found none of a learned potential's annealed forms lower. For this record DFT relaxed all but the 34 held atoms of the slab's 109 (Si₂₉C₄H₂₀O₅₆), in a periodic cell of 12.05 by 12.04 Å at 91° (1.45 nm²) that is 35 Å high.", "dft": "Plane-wave PAW DFT, with a cutoff of 540 eV (around which the plane waves fade out), the Γ point alone, Gaussian smearing of 0.01 eV and a dipole correction. Each gas is one molecule in a box, at the same cutoff. Structures were converged on r²SCAN+rVV10's own forces, to 0.03 eV/Å unless a doubt says otherwise, by our optimiser, in which a learned potential only chooses the next point. Each energy is then a single point with a search for lower electronic states, magnetic ones included. The values in HSE06-D3(BJ), optB88-vdW, rev-vdW-DF2 and ωB97M-V are such single points on r²SCAN+rVV10's structures, and not those methods' own minima or saddles.", "search_for_poses": "Poses of the whole molecule were proposed by the learned potential PET-MAD-S 1.6.0 and another learned potential, from 240 starts and by brief heating. DFT relaxed 7 of the lowest. The bound state is the lowest that stayed whole, of those and of the reactions' own starts, and a lower one may exist.", "search_for_reactions": "The sorts of reaction were chosen by rule, from the molecule's groups and the face's sites. Each was searched with the potential PET-MAD (PET-MAD-S 1.6, learned from r²SCAN without spin), with D3(BJ) added, from many docked starts at a few sites of each kind and from the lowest poses, by climbing from half-made bonds and by driving them. A second search with a learned potential proposed further paths. DFT followed the likeliest paths of the likeliest sorts, going by their tops and by how firmly their products are held. A product is its own path's, and a lower one may lie at another site. A saddle has a negative curvature in DFT, and was followed down on both sides. No barrier was searched for between the gas, the bound state and a path's own start. A lower path, or another reaction altogether, may exist.", "warnings": "The optimiser's points go through the program's interface for dynamics, which can warn of a trajectory's energy whenever the search jumps to an unrelated structure. A real change of electronic state at a given structure shows against its single point, and is then listed as a doubt.", "states": "All of these are r²SCAN+rVV10's, unless a key names another method. An atom's number is its place in the cell, and a bonded neighbour is any atom within about 1.3 times the sum of the covalent radii, which at a saddle can be a mere contact. Energies count from the surface before the step, with any arriving gas far away. An imaginary wavenumber is from DFT's curvature along a direction that the optimiser's model gave, so its size is a lower limit. A slab's gap and edges are those of the whole thin slab at its k-points, surface states and underside included, so they aren't the material's own. Where a molecule has no bound empty level, its LUMO is a state of its box. The dipole is the whole cell's, and is positive where its positive end is on top. Lists of vibrations hold the other atoms still, and so can give a smaller imaginary one. Positions are those of the molecule and the atoms that hold it, with the vacuum along +z."}, "known_errors": ["This method's transition states missed our check against measurements: r²SCAN+rVV10 put 18 of 19, mostly of small molecules on silicon and metals, lower against the gas than experiments do, and was off by 0.38 eV on average (76% of their mean size, or 3.7 decades in a rate at 250 °C), and rev-vdW-DF2 by 0.30 eV (59%). A second check judged r²SCAN+rVV10's mean errors by pass marks that we fixed beforehand. Its measurements are mostly of small molecules, and its desorptions mostly of weakly bound ones, near 200 K. The 55 free-energy barriers to desorption from metals were 22% off, mostly too high, which passes, but is no better than guessing one value for all (rev-vdW-DF2 was 30% off, mostly too low, and misses). Without Au and Ag r²SCAN+rVV10's error is 32%, which would miss. The 31 on bare oxides and graphite were 18% off, which passes (rev-vdW-DF2 was 29% off, and misses). The 20 prefactors of desorption were 1.5 decades off, mostly too high, which only just passes, but is no better than guessing one value for all. The 16 free-energy barriers to a first reaction on metals were 26% off, mostly too low, which misses (rev-vdW-DF2 was 26% off, mostly too low, and misses). The 14 free-energy barriers to a layer's decomposition on metals were 51% off, mostly too high, which misses, and is no better than guessing one value for all (rev-vdW-DF2 was 50% off, and misses). The worst was four times too high, in a perfect layer that left its fragments no free site, and 3 more layers gave no value. The 10 chances that a precursor reacts at a collision were 4.2 decades off, too high in 8, which misses, and is no better than guessing one value for all (rev-vdW-DF2 was 4.0 decades off, too high in 8, and misses). About half of those references are our estimates from the dose that saturates a face, whereas the calculation is for its best site. The 12 chances that H₂ or CH₄ reacts at a collision with a metal were 1.6 decades off, too high in 12, which passes (rev-vdW-DF2 was 1.0 decades off, too high in 10, and passes). The 43 full layers' densities were 27% off, which misses. On metals the outcome was right for 42 of 43 molecules that react on heating, and 18 of 27 that leave whole, which misses. Another 5 of its slowest cases hadn't ended. No rate was checked for a precursor of Mo, Ru or Hf, on a native oxide, or for any precursor on a layer.", "In r²SCAN+rVV10, 39 bound states moved by 0.02 eV on average (1% of the binding), and by 0.2 eV at most. The tops of 34 fastest reactions moved by 0.11 eV (11% of the barrier): four were lower by 0.1 to 0.5 eV, and three were higher, the worst by 0.8 and 1.2 eV. Once a slower reaction's top fell by 0.5 eV, which made it the fastest. Both searches share their potentials and their rules for sites, so they can miss the same path.", "Outside the rates, energies are electronic ones, extrapolated to no smearing, with no zero-point, thermal or entropy terms and no spin–orbit coupling. They hold for this slab and coverage, and the slab's size wasn't varied for this case.", "The face is one ideal slab, without steps, defects or impurities other than any that its description names, and it carries one such molecule in each cell.", "These are calculated steps on ideal slabs, and no forecast of whether or where a film grows, even where the methods agree. A rule that we built on such steps called 22 of 50 published cases of selective deposition rightly (44%), where always saying “no selectivity” gets 25.", "The SiOCH slab may not be in its lowest form. "], "doubts": ["This is one patch of 1.5 nm² of one glass, whose sites differ from each other and from other patches'. It has strained small rings, and hollows about 5 Å deep. Its methyls are all on top, where a real low-k film also has them inside, and often pores."], "binding": {"value": {"quantity": "adsorption energy, which is negative where it binds. With its sign turned it's the barrier to desorption, if none lies in the way of adsorption", "eV": {"r²SCAN+rVV10": -1.08, "HSE06-D3(BJ)": -1.21, "optB88-vdW": -1.32, "rev-vdW-DF2": -0.99, "ωB97M-V": -1.16}, "agreement": "The slab's 5 methods with dispersion agree on the sign, and span 0.33 eV, or 31% of r²SCAN+rVV10's value."}, "relaxed_poses_above_the_lowest_in_r²SCAN+rVV10_eV": "0.00, 0.00, 0.03, 0.06, 0.23, 0.25, 0.26. These are the relaxations' own energies, before any search for a lower magnetic state.", "held_by": "1 hydrogen bond between its O and the face's H", "shortest_distances_Å": {"its O to the face's H": 1.61}, "its_most_stretched_bond": "Hf–O, by 4%", "states": {"the surface alone": {"bonded_neighbours_Å": {"H107": "O106 0.96"}, "bader_charges_e": {"H107": 0.61}, "gap_eV": {"r²SCAN+rVV10": 6.29, "HSE06-D3(BJ)": 7.33}, "band_edges_from_the_vacuum_eV": {"r²SCAN+rVV10": {"highest_filled": -7.73, "lowest_empty": -1.43}, "HSE06-D3(BJ)": {"highest_filled": -8.57, "lowest_empty": -1.24}}, "dipole_e_Å": -0.13}, "the free molecule": {"bonded_neighbours_Å": {"Hf110": "O142 1.93, 11 C at 2.26 to 2.56", "O142": "C141 1.39, Hf110 1.93"}, "bader_charges_e": {"Hf110": 2.27, "O142": -1.24}, "homo_lumo_gap_eV": {"r²SCAN+rVV10": 4.4, "HSE06-D3(BJ)": 5.19}}, "the bound molecule": {"bonded_neighbours_Å": {"H107": "O106 1.00", "Hf110": "O142 2.01, 11 C at 2.25 to 2.59", "O142": "C141 1.41, Hf110 2.01"}, "bader_charges_e": {"H107": 0.66, "Hf110": 2.26, "O142": -1.22, "sum over the atoms from the gas": 0.05}, "gap_eV": {"r²SCAN+rVV10": 4.27, "HSE06-D3(BJ)": 5.01}, "dipole_e_Å": 0.05}}, "vibrations": {"method": "r²SCAN+rVV10, harmonic, with imaginary wavenumbers written as negative", "moving_atoms": "C14H21HfO", "zero_point_energy_less_the_reactants_eV": 0.07, "wavenumbers_per_cm": [3243, 3241, 3236, 3228, 3221, 3216, 3208, 3205, 3111, 3109, 3078, 3076, 3075, 3062, 3062, 3037, 3017, 3014, 2986, 2982, 2937, 1524, 1517, 1498, 1497, 1490, 1487, 1480, 1479, 1466, 1444, 1442, 1439, 1435, 1417, 1412, 1402, 1398, 1382, 1377, 1268, 1267, 1259, 1258, 1191, 1170, 1166, 1097, 1091, 1085, 1071, 1070, 1063, 1055, 1053, 1045, 1043, 990, 988, 950, 948, 921, 918, 892, 883, 873, 869, 866, 827, 824, 818, 807, 655, 648, 642, 630, 629, 627, 620, 566, 476, 452, 354, 342, 333, 332, 307, 297, 281, 275, 266, 261, 210, 201, 195, 175, 170, 168, 164, 159, 145, 134, 119, 83, 79, 60, 51, 40, 33, 25, 11]}, "positions_Å": "O106 11.04 0.91 15.92; H107 12.01 0.79 16.11; Hf110 14.01 0.29 18.38; C111 13.21 -1.51 19.96; C112 13.35 -2.13 18.69; C113 14.25 -3.28 18.36; C114 12.38 -1.55 17.84; C115 11.66 -0.57 18.57; C116 12.18 -0.55 19.88; H117 13.79 -1.74 20.84; H118 14.61 -3.22 17.33; H119 13.71 -4.22 18.47; H120 15.12 -3.31 19.02; H121 12.23 -1.79 16.80; H122 10.89 0.07 18.17; H123 11.85 0.10 20.68; C124 16.37 0.80 17.65; C125 16.17 1.66 18.75; C126 16.27 3.14 18.76; C127 15.99 0.83 19.89; C128 16.11 -0.52 19.50; C129 16.31 -0.55 18.10; H130 16.54 1.11 16.63; H131 17.31 3.45 18.94; H132 15.66 3.58 19.54; H133 15.97 3.58 17.80; H134 15.80 1.18 20.90; H135 16.03 -1.38 20.14; H136 16.43 -1.42 17.48; C137 13.18 2.21 19.20; H138 13.61 3.04 18.64; H139 12.10 2.24 19.04; H140 13.37 2.42 20.26; C141 14.08 1.84 15.66; O142 13.57 0.82 16.50; H143 13.31 2.15 14.95; H144 14.94 1.48 15.09; H145 14.39 2.72 16.24"}, "reactions": [{"sort": "exchange of its OMe with the face's O–H", "equation": "O–H* + Hf(MeCp)₂Me(OMe) → O–Hf(MeCp)₂Me* + MeOH", "reacting_bonds": {"where_the_path's_search_began": "at an OH bonded to one Si, with that group's own hydrogen", "bonds_to_form": ["H107–O142", "Hf110–O106"], "bonds_to_break": ["O106–H107"], "bonds_free_to_break_or_stay": ["Hf110–O142"]}, "outcome": "One saddle was found on the path. The product has a lower form, which a learned potential found and DFT relaxed, and the way to it wasn't calculated.", "values": [{"quantity": "barrier, from the bound molecule to the highest saddle", "eV": {"r²SCAN+rVV10": 0.54, "HSE06-D3(BJ)": 0.57, "optB88-vdW": 0.53, "rev-vdW-DF2": 0.55, "ωB97M-V": 0.54}, "agreement": "The slab's 5 methods with dispersion span 0.04 eV, or 7% of r²SCAN+rVV10's value."}, {"quantity": "energy of the highest saddle, from the reactants apart", "eV": {"r²SCAN+rVV10": -0.54, "HSE06-D3(BJ)": -0.64, "optB88-vdW": -0.79, "rev-vdW-DF2": -0.45, "ωB97M-V": -0.62}, "agreement": "The slab's 5 methods with dispersion agree on the sign, and span 0.34 eV, or 63% of r²SCAN+rVV10's value."}, {"quantity": "reaction energy with all the products on the surface, from the reactants apart", "eV": {"r²SCAN+rVV10": -0.72, "HSE06-D3(BJ)": -0.83, "optB88-vdW": -0.97, "rev-vdW-DF2": -0.58, "ωB97M-V": -0.91}, "agreement": "The slab's 5 methods with dispersion agree on the sign, and span 0.39 eV, or 54% of r²SCAN+rVV10's value."}, {"quantity": "reaction energy with the by-product in the gas, from the reactants apart", "eV": {"r²SCAN+rVV10": -0.53, "HSE06-D3(BJ)": -0.72, "optB88-vdW": -0.7, "rev-vdW-DF2": -0.44, "ωB97M-V": -0.69}, "agreement": "The slab's 5 methods with dispersion agree on the sign, and span 0.28 eV, or 53% of r²SCAN+rVV10's value."}, {"quantity": "the same, with the product in its settled form", "eV": {"r²SCAN+rVV10": -0.81, "HSE06-D3(BJ)": -1.05, "optB88-vdW": -1.03, "rev-vdW-DF2": -0.75, "ωB97M-V": -0.98}, "agreement": "The slab's 5 methods with dispersion agree on the sign, and span 0.30 eV, or 37% of r²SCAN+rVV10's value."}, {"quantity": "desorption energy of the by-product, which includes the surface's relaxation afterwards, with no barrier searched for", "eV": {"r²SCAN+rVV10": 0.19, "HSE06-D3(BJ)": 0.11, "optB88-vdW": 0.27, "rev-vdW-DF2": 0.14, "ωB97M-V": 0.22}, "agreement": "The slab's 5 methods with dispersion agree on the sign, and span 0.16 eV, or 84% of r²SCAN+rVV10's value."}], "states": [{"state": "the path's start", "is": "a minimum", "energy_eV": -0.92, "lengths_Å": {"H107–O142": 1.65, "Hf110–O106": 3.52, "O106–H107": 0.99, "Hf110–O142": 2.0}, "bonded_neighbours_Å": {"O106": "H107 0.99, Si71 1.60", "H107": "O106 0.99", "Hf110": "O142 2.00, 11 C at 2.24 to 2.57", "O142": "C141 1.41, Hf110 2.00"}, "bader_charges_e": {"O106": -1.52, "H107": 0.66, "Hf110": 2.27, "O142": -1.23, "sum over the atoms from the gas": 0.05}, "gap_eV": {"r²SCAN+rVV10": 4.15, "HSE06-D3(BJ)": 4.94}, "dipole_e_Å": 0.03}, {"state": "the saddle", "is": "a saddle", "energy_eV": -0.54, "lengths_Å": {"H107–O142": 1.13, "Hf110–O106": 2.64, "O106–H107": 1.26, "Hf110–O142": 2.14}, "angles_deg": {"O106–H107–O142": 151, "Hf110–O142–H107": 88, "H107–O106–Hf110": 64, "O142–Hf110–O106": 57}, "imaginary_wavenumber_per_cm": 180, "bonded_neighbours_Å": {"O106": "Si71 1.58, Hf110 2.64", "H107": "O142 1.13", "Hf110": "O142 2.14, O106 2.64, 11 C at 2.26 to 2.57", "O142": "H107 1.13, C141 1.42, Hf110 2.14"}, "bader_charges_e": {"O106": -1.56, "H107": 0.64, "Hf110": 2.27, "O142": -1.24}, "gap_eV": {"r²SCAN+rVV10": 4.32, "HSE06-D3(BJ)": 5.15}, "dipole_e_Å": 0.1}, {"state": "the path's end", "is": "a minimum", "energy_eV": -0.72, "lengths_Å": {"H107–O142": 0.97, "Hf110–O106": 2.18, "O106–H107": 1.78, "Hf110–O142": 2.36}, "bonded_neighbours_Å": {"O106": "Si71 1.57, Hf110 2.18", "H107": "O142 0.97", "Hf110": "O106 2.18, O142 2.36, 11 C at 2.29 to 2.58", "O142": "H107 0.97, C141 1.43, Hf110 2.36"}, "bader_charges_e": {"O106": -1.57, "H107": 0.62, "Hf110": 2.3, "O142": -1.2}, "gap_eV": {"r²SCAN+rVV10": 4.13, "HSE06-D3(BJ)": 4.83}, "dipole_e_Å": -0.07}, {"state": "the surface after the step", "is": "a minimum", "lengths_Å": {"Hf110–O106": 1.99}, "bonded_neighbours_Å": {"O106": "Si71 1.59, Hf110 1.99", "Hf110": "O106 1.99, 11 C at 2.24 to 2.56"}, "bader_charges_e": {"O106": -1.52, "Hf110": 2.28}, "gap_eV": {"r²SCAN+rVV10": 4.27, "HSE06-D3(BJ)": 5.06}, "band_edges_from_the_vacuum_eV": {"r²SCAN+rVV10": {"highest_filled": -5.52, "lowest_empty": -1.25}, "HSE06-D3(BJ)": {"highest_filled": -5.94, "lowest_empty": -0.89}}, "dipole_e_Å": 0.18}, {"state": "the leaving gas", "is": "a molecule of CH₄O", "lengths_Å": {"H107–O142": 0.96}, "bonded_neighbours_Å": {"H107": "O142 0.96", "O142": "H107 0.96, C141 1.42"}, "bader_charges_e": {"H107": 0.56, "O142": -1.11}, "homo_lumo_gap_eV": {"r²SCAN+rVV10": 6.43, "HSE06-D3(BJ)": 7.07}}, {"state": "the settled product", "bonded_neighbours_Å": {"O106": "Si71 1.59, Hf110 1.99", "Hf110": "O106 1.99, 11 C at 2.25 to 2.57"}, "bader_charges_e": {"O106": -1.52, "Hf110": 2.28}, "gap_eV": {"r²SCAN+rVV10": 4.24, "HSE06-D3(BJ)": 4.97}, "dipole_e_Å": 0.08}], "vibrations_at_its_top": {"method": "r²SCAN+rVV10, harmonic, with imaginary wavenumbers written as negative", "moving_atoms": "C14H21HfO2", "zero_point_energy_less_the_reactants_eV": 0.02, "wavenumbers_per_cm": [3252, 3246, 3238, 3236, 3227, 3225, 3214, 3207, 3120, 3115, 3098, 3084, 3079, 3071, 3066, 3065, 3020, 3009, 2993, 2992, 1807, 1526, 1518, 1497, 1495, 1493, 1487, 1480, 1478, 1474, 1453, 1451, 1444, 1437, 1421, 1414, 1400, 1398, 1383, 1375, 1274, 1261, 1260, 1258, 1199, 1181, 1175, 1138, 1096, 1092, 1088, 1074, 1069, 1066, 1053, 1043, 1041, 993, 988, 955, 947, 923, 912, 910, 886, 872, 869, 865, 830, 819, 814, 811, 776, 679, 650, 643, 633, 629, 625, 619, 581, 469, 446, 361, 352, 336, 335, 324, 310, 300, 291, 277, 274, 263, 242, 198, 192, 187, 180, 169, 165, 153, 149, 130, 124, 99, 90, 78, 66, 43, 32, 28, 16, -125]}, "positions_Å": {"the saddle": "Si71 10.36 0.75 14.56; O106 11.29 0.91 15.83; H107 12.25 1.72 15.92; Hf110 12.39 1.09 18.22; C111 10.63 1.01 20.03; C112 9.95 1.01 18.79; C113 9.06 -0.07 18.26; C114 10.19 2.28 18.19; C115 11.02 3.03 19.05; C116 11.30 2.24 20.19; H117 10.63 0.20 20.75; H118 9.02 -0.05 17.18; H119 8.03 0.07 18.63; H120 9.38 -1.06 18.58; H121 9.85 2.58 17.21; H122 11.42 4.01 18.84; H123 11.92 2.53 21.02; C124 13.53 -0.77 17.08; C125 14.38 -0.54 18.19; C126 15.82 -0.19 18.14; C127 13.62 -0.82 19.35; C128 12.35 -1.31 18.95; C129 12.28 -1.26 17.55; H130 13.79 -0.60 16.05; H131 16.41 -1.10 18.00; H132 16.15 0.29 19.06; H133 16.06 0.47 17.30; H134 13.97 -0.72 20.37; H135 11.56 -1.64 19.61; H136 11.44 -1.53 16.93; C137 14.04 2.26 19.22; H138 14.98 2.17 18.67; H139 13.78 3.33 19.24; H140 14.26 1.97 20.26; C141 14.26 2.51 15.88; O142 13.03 2.26 16.54; H143 14.95 2.98 16.59; H144 14.10 3.19 15.04; H145 14.72 1.59 15.51", "the surface after the step": "Si71 10.27 0.82 14.58; O106 11.09 1.00 15.92; Hf110 11.62 0.69 17.81; C111 10.28 0.96 19.94; C112 9.40 1.15 18.83; C113 8.25 0.28 18.46; C114 9.81 2.36 18.20; C115 10.92 2.88 18.89; C116 11.22 2.00 19.96; H117 10.23 0.13 20.63; H118 8.12 0.22 17.38; H119 7.31 0.66 18.87; H120 8.38 -0.74 18.84; H121 9.38 2.77 17.30; H122 11.48 3.76 18.62; H123 12.03 2.12 20.66; C124 12.59 -1.37 16.84; C125 13.41 -1.14 17.96; C126 14.89 -0.95 17.96; C127 12.58 -1.27 19.11; C128 11.28 -1.64 18.68; C129 11.28 -1.69 17.27; H130 12.90 -1.25 15.81; H131 15.38 -1.92 18.04; H132 15.21 -0.33 18.80; H133 15.24 -0.48 17.04; H134 12.90 -1.14 20.13; H135 10.44 -1.84 19.32; H136 10.44 -1.93 16.64; C137 13.54 1.85 17.72; H138 14.19 1.46 16.93; H139 13.32 2.89 17.46; H140 14.12 1.86 18.64"}}, {"sort": "exchange of its Me with the face's O–H", "equation": "O–H* + Hf(MeCp)₂Me(OMe) → O–Hf(MeCp)₂(OMe)* + CH₄", "reacting_bonds": {"where_the_path's_search_began": "at an OH bonded to one Si, with that group's own hydrogen, from a start that also touches an OH bonded to one Si", "bonds_to_form": ["H107–C137", "Hf110–O106"], "bonds_to_break": ["O106–H107", "Hf110–C137"], "pairs_that_the_search_drew_together": ["Hf110–O108"]}, "outcome": "One saddle was found on the path.", "values": [{"quantity": "barrier, from the bound molecule to the highest saddle", "eV": {"r²SCAN+rVV10": 0.83, "HSE06-D3(BJ)": 0.92, "optB88-vdW": 0.88, "rev-vdW-DF2": 0.85, "ωB97M-V": 0.92}, "agreement": "The slab's 5 methods with dispersion span 0.09 eV, or 11% of r²SCAN+rVV10's value."}, {"quantity": "energy of the highest saddle, from the reactants apart", "eV": {"r²SCAN+rVV10": -0.25, "HSE06-D3(BJ)": -0.28, "optB88-vdW": -0.44, "rev-vdW-DF2": -0.14, "ωB97M-V": -0.23}, "agreement": "The slab's 5 methods with dispersion agree on the sign, and span 0.30 eV, or 120% of r²SCAN+rVV10's value."}, {"quantity": "reaction energy with all the products on the surface, from the reactants apart", "eV": {"r²SCAN+rVV10": -2.66, "HSE06-D3(BJ)": -2.78, "optB88-vdW": -2.92, "rev-vdW-DF2": -2.55, "ωB97M-V": -2.74}, "agreement": "The slab's 5 methods with dispersion agree on the sign, and span 0.37 eV, or 14% of r²SCAN+rVV10's value."}, {"quantity": "reaction energy with the by-product in the gas, from the reactants apart", "eV": {"r²SCAN+rVV10": -2.48, "HSE06-D3(BJ)": -2.59, "optB88-vdW": -2.68, "rev-vdW-DF2": -2.38, "ωB97M-V": -2.54}, "agreement": "The slab's 5 methods with dispersion agree on the sign, and span 0.30 eV, or 12% of r²SCAN+rVV10's value."}, {"quantity": "desorption energy of the by-product, which includes the surface's relaxation afterwards, with no barrier searched for", "eV": {"r²SCAN+rVV10": 0.18, "HSE06-D3(BJ)": 0.19, "optB88-vdW": 0.25, "rev-vdW-DF2": 0.17, "ωB97M-V": 0.2}, "agreement": "The slab's 5 methods with dispersion agree on the sign, and span 0.08 eV, or 44% of r²SCAN+rVV10's value."}], "states": [{"state": "the saddle", "is": "a saddle", "energy_eV": -0.25, "lengths_Å": {"H107–C137": 1.49, "Hf110–O106": 2.5, "O106–H107": 1.12, "Hf110–C137": 2.43, "Hf110–O108": 5.98}, "angles_deg": {"O106–H107–C137": 170, "Hf110–C137–H107": 64, "H107–O106–Hf110": 62, "C137–Hf110–O106": 64}, "imaginary_wavenumber_per_cm": 534, "bonded_neighbours_Å": {"O106": "H107 1.12, Si71 1.59, Hf110 2.50", "H107": "O106 1.12, Hf110 2.22", "O108": "H109 0.97, Si72 1.64", "Hf110": "O142 1.97, O106 2.50, H107 2.22, 11 C at 2.43 to 2.58", "C137": "H140 1.09, H139 1.09, H138 1.10, Hf110 2.43"}, "bader_charges_e": {"O106": -1.52, "H107": 0.53, "O108": -1.46, "Hf110": 2.34, "C137": -0.49}, "gap_eV": {"r²SCAN+rVV10": 4.12, "HSE06-D3(BJ)": 4.81}, "dipole_e_Å": 0.06}, {"state": "the path's end", "is": "a minimum", "energy_eV": -2.66, "lengths_Å": {"H107–C137": 1.09, "Hf110–O106": 1.99, "O106–H107": 6.36, "Hf110–C137": 5.83, "Hf110–O108": 5.5}, "bonded_neighbours_Å": {"O106": "Si71 1.58, Hf110 1.99", "H107": "C137 1.09", "O108": "H109 0.97, Si72 1.64", "Hf110": "O142 1.95, O106 1.99, 10 C at 2.50 to 2.56", "C137": "H138 1.09, H140 1.09, H139 1.09, H107 1.09"}, "bader_charges_e": {"O106": -1.54, "H107": -0.02, "O108": -1.46, "Hf110": 2.41, "C137": 0.0}, "gap_eV": {"r²SCAN+rVV10": 4.32, "HSE06-D3(BJ)": 4.99}, "dipole_e_Å": 0.24}, {"state": "the surface after the step", "is": "a minimum", "lengths_Å": {"Hf110–O106": 1.99, "Hf110–O108": 5.46}, "bonded_neighbours_Å": {"O106": "Si71 1.58, Hf110 1.99", "O108": "H109 0.97, Si72 1.64", "Hf110": "O142 1.94, O106 1.99, 10 C at 2.50 to 2.56"}, "bader_charges_e": {"O106": -1.53, "O108": -1.46, "Hf110": 2.41}, "gap_eV": {"r²SCAN+rVV10": 4.31, "HSE06-D3(BJ)": 4.97}, "band_edges_from_the_vacuum_eV": {"r²SCAN+rVV10": {"highest_filled": -5.23, "lowest_empty": -0.91}, "HSE06-D3(BJ)": {"highest_filled": -5.69, "lowest_empty": -0.72}}, "dipole_e_Å": 0.27}]}], "rates": {"about": "Rates are by transition-state theory, from each named method's energies on r²SCAN+rVV10's structures, with a value for each temperature. The spread is the range of the methods' logarithms. rev-vdW-DF2 and optB88-vdW are close kin, so their agreement shows little. Gases are ideal, with their translation, rigid rotation, symmetry number and spin. Calculated vibrations are r²SCAN+rVV10's harmonic ones, of the whole molecule and of the surface's light atoms that it engages. A small imaginary one counts as real, and any under 50 cm⁻¹ is raised to that. Estimated vibrations come from a rule of ours, which turns a gas's rigid motions into soft vibrations and is fitted to calculated ones, so their prefactors are only typical ones. On 919 calculated states, most of them outside that fit, it misses the free energy's thermal part by 12% on average (about 13-fold in a rate at 280 °C), and by far more with bulky ligands, so it's shifted to match a like calculated state where there is one. Every site is taken to cover 0.2 nm², to match the calculated one, to ignore its neighbours and to trap each molecule that strikes it while it's empty. Desorption follows from that by detailed balance. “At once” marks a constant over kT/h, about 10¹³ s⁻¹, where this theory fails and no spread is given. A reaction's rate is how fast an unreacted site is converted for good, if that were its only reaction. A product can fall back until its by-product leaves, or until a further step uses it up, which is assumed to take a second. Only the time that a site spends unreacted is counted, so a rate can exceed that step's. The rate includes the wait for a molecule, so it can't exceed the collisions, and methods that all reach that limit may still differ on the barrier. Tunnelling, other conformers and a weakly bound molecule's free gliding are left out, so the spread isn't the whole error. These are single steps on an ideal face, and not rates of growth.", "celsius": [150, 250, 350, 450], "gas_pressure_Pa": 10, "log10_collisions_with_a_site_per_second": [4.1, 4.1, 4.0, 4.0], "the_whole_molecule": {"vibrations": "calculated", "entropy_of_adsorption_J_per_mol_K_at_250_C_and_1_bar": -240, "desorption": {"log10_prefactor_per_second_at_250_C": 20.4, "arrhenius_activation_energy_eV_at_250_C": {"r²SCAN+rVV10": 0.97, "rev-vdW-DF2": 0.89, "optB88-vdW": 1.22, "HSE06-D3(BJ)": 1.1, "ωB97M-V": 1.06}, "log10_rate_constant_per_second": {"r²SCAN+rVV10": [8.8, 11.0, 12.5, "at once"], "rev-vdW-DF2": [9.8, 11.8, "at once", "at once"], "optB88-vdW": [5.9, 8.7, 10.5, 11.9], "HSE06-D3(BJ)": [7.2, 9.8, 11.5, 12.7], "ωB97M-V": [7.8, 10.2, 11.8, 13.0], "spread": [3.9, 3.1, null, null]}}, "log10_share_of_sites_taken_if_it_did_not_react": {"r²SCAN+rVV10": [-4.7, -6.9, -8.5, -9.6], "rev-vdW-DF2": [-5.6, -7.7, -9.1, -10.1], "optB88-vdW": [-1.8, -4.6, -6.5, -7.9], "HSE06-D3(BJ)": [-3.1, -5.7, -7.4, -8.7], "ωB97M-V": [-3.7, -6.2, -7.8, -9.0], "spread": [3.8, 3.1, 2.6, 2.2]}}, "reactions": [{"equation": "O–H* + Hf(MeCp)₂Me(OMe) → O–Hf(MeCp)₂Me* + MeOH", "vibrations": "calculated", "over_its_transition_state_from_the_bound_molecule": {"log10_prefactor_per_second_at_250_C": 12.1, "arrhenius_activation_energy_eV_at_250_C": {"r²SCAN+rVV10": 0.49, "rev-vdW-DF2": 0.49, "optB88-vdW": 0.48, "HSE06-D3(BJ)": 0.52, "ωB97M-V": 0.49}, "log10_rate_constant_per_second": {"r²SCAN+rVV10": [6.3, 7.4, 8.1, 8.7], "rev-vdW-DF2": [6.2, 7.3, 8.1, 8.6], "optB88-vdW": [6.4, 7.4, 8.2, 8.7], "HSE06-D3(BJ)": [5.9, 7.1, 7.9, 8.5], "ωB97M-V": [6.2, 7.3, 8.1, 8.6], "spread": [0.5, 0.3, 0.3, 0.2]}}, "log10_reverse_rate_constant_per_second": {"r²SCAN+rVV10": [11.5, 11.7, 11.8, 11.9], "rev-vdW-DF2": [12.2, 12.2, 12.2, 12.2], "optB88-vdW": [11.6, 11.7, 11.8, 11.9], "HSE06-D3(BJ)": [11.4, 11.6, 11.7, 11.8], "ωB97M-V": [10.2, 10.6, 10.9, 11.1], "spread": [2.0, 1.6, 1.3, 1.1]}, "desorption_of_its_by_product": "at once", "log10_chance_that_a_colliding_molecule_reacts_before_it_leaves": {"r²SCAN+rVV10": [-2.5, -3.6, -4.4, -4.9], "rev-vdW-DF2": [-3.6, -4.5, -5.1, -5.5], "optB88-vdW": [-0.1, -1.2, -2.3, -3.1], "HSE06-D3(BJ)": [-1.3, -2.7, -3.6, -4.2], "ωB97M-V": [-1.6, -2.9, -3.7, -4.4], "spread": [3.5, 3.3, 2.8, 2.4]}, "log10_rate_per_site_per_second_if_it_were_the_only_reaction": {"r²SCAN+rVV10": [1.6, 0.4, -0.4, -0.9], "rev-vdW-DF2": [0.5, -0.4, -1.1, -1.5], "optB88-vdW": [4.0, 2.8, 1.7, 0.9], "HSE06-D3(BJ)": [2.8, 1.4, 0.5, -0.2], "ωB97M-V": [2.5, 1.2, 0.3, -0.4], "spread": [3.5, 3.2, 2.8, 2.4]}}, {"equation": "O–H* + Hf(MeCp)₂Me(OMe) → O–Hf(MeCp)₂(OMe)* + CH₄", "vibrations": "calculated and estimated", "over_its_transition_state_from_the_bound_molecule": {"log10_prefactor_per_second_at_250_C": 13.6, "log10_rate_constant_per_second": {"r²SCAN+rVV10": [4.7, 6.4, 7.6, 8.4], "rev-vdW-DF2": [4.4, 6.2, 7.4, 8.2], "optB88-vdW": [4.1, 5.9, 7.1, 8.0], "HSE06-D3(BJ)": [3.6, 5.5, 6.8, 7.7], "ωB97M-V": [3.6, 5.5, 6.8, 7.7], "spread": [1.1, 0.9, 0.8, 0.7]}}, "log10_rate_per_site_per_second_if_it_were_the_only_reaction": {"r²SCAN+rVV10": [0.1, -0.5, -0.9, -1.2], "rev-vdW-DF2": [-1.2, -1.6, -1.8, -1.9], "optB88-vdW": [2.3, 1.3, 0.6, 0.2], "HSE06-D3(BJ)": [0.5, -0.2, -0.6, -0.9], "ωB97M-V": [-0.1, -0.7, -1.0, -1.3], "spread": [3.5, 2.9, 2.4, 2.1]}}]}, "run_times": ["placing of the adsorbate's starts, by geometry alone: 11 s on 4 vCPUs (AMD EPYC).", "relaxations with a learned potential, and not DFT, 2 runs (145 atoms): 2 to 77 s each on one shared H100.", "anneals by molecular dynamics, and relaxations with a learned potential, and not DFT, 3 runs (139 to 145 atoms): 32 to 44 s each on one shared H100.", "search for poses with the learned potential PET-MAD-S 1.6.0 and D3 (145 atoms): 2,299 s on 16 vCPUs (AMD EPYC).", "r²SCAN+rVV10 relaxation, with the learned potential PET-MAD choosing the steps, 16 runs (109 to 145 atoms): 38 to 239 s each on 16 vCPUs (AMD EPYC, Intel Xeon).", "r²SCAN+rVV10 single point, with a search for lower electronic states, 17 runs (109 to 145 atoms): 52 to 177 s each on 16 vCPUs (AMD EPYC, Intel Xeon).", "r²SCAN+rVV10 relaxation of a molecule in the DFT code, with the learned potential PET-MAD choosing the steps (36 atoms): 74 s on 16 vCPUs (AMD EPYC).", "r²SCAN+rVV10 single point of a molecule in the DFT code, with a search for lower electronic states (36 atoms): 57 s on 16 vCPUs (AMD EPYC).", "search for the step's paths with the learned potential PET-MAD and D3(BJ), 2 runs (145 atoms): 4,678 to 5,493 s each on 16 vCPUs (AMD EPYC).", "first guesses at the step's saddles with the learned potential PET-MAD and D3(BJ), 2 runs (145 atoms): 725 to 893 s each on 16 vCPUs (AMD EPYC).", "searches for saddles and their ends with a learned potential, and not DFT, 6 runs (145 atoms): 26 to 282 s each on one shared H100.", "turning groups about their bonds, with no energies, 2 runs: 5 s each on 4 vCPUs (AMD EPYC).", "checks of the proposed structures with the learned potential PET-MAD and D3(BJ), 2 runs (145 atoms): 321 to 444 s each on 8 vCPUs (AMD EPYC).", "r²SCAN+rVV10 search for saddles and their ends in the DFT code, with the learned potential PET-MAD choosing the steps, 2 runs (145 atoms): 1,583 to 1,831 s each on 16 vCPUs (AMD EPYC).", "r²SCAN+rVV10 relaxation of a molecule in the DFT code, with the learned potential PET-MAD choosing the steps, 2 runs (5 to 6 atoms): 15 to 46 s each on 8 vCPUs (AMD EPYC, Intel Xeon).", "r²SCAN+rVV10 single point of a molecule in the DFT code, with a search for lower electronic states, 2 runs (5 to 6 atoms): 58 to 60 s each on 8 vCPUs (Intel Xeon).", "rev-vdW-DF2 single point, with a search for lower electronic states, 3 runs (109 to 145 atoms): 47 to 58 s each on 16 vCPUs (AMD EPYC).", "optB88-vdW single point, with a search for lower electronic states, 3 runs (109 to 145 atoms): 37 to 82 s each on 16 vCPUs (AMD EPYC).", "HSE06-D3(BJ) single point, with a search for lower electronic states (139 atoms): 219 s on 16 vCPUs (AMD EPYC).", "a run of the DFT code that needed more memory (139 atoms): 407 s on 16 vCPUs (AMD EPYC).", "ωB97M-V single point, with a search for lower electronic states (139 atoms): 738 s on 32 vCPUs (AMD EPYC).", "rev-vdW-DF2 single point of a molecule in the DFT code, with a search for lower electronic states (36 atoms): 27 s on 16 vCPUs (AMD EPYC).", "optB88-vdW single point of a molecule in the DFT code, with a search for lower electronic states (36 atoms): 40 s on 16 vCPUs (Intel Xeon).", "HSE06-D3(BJ) single point of a molecule in the DFT code, with a search for lower electronic states (36 atoms): 16 s on one H200.", "ωB97M-V single point of a molecule in the DFT code, with a search for lower electronic states (36 atoms): 22 s on one H200.", "rev-vdW-DF2 single point of a molecule in the DFT code, with a search for lower electronic states, 2 runs (5 to 6 atoms): 18 s each on 8 vCPUs (AMD EPYC).", "optB88-vdW single point of a molecule in the DFT code, with a search for lower electronic states, 2 runs (5 to 6 atoms): 19 to 23 s each on 8 vCPUs (AMD EPYC).", "HSE06-D3(BJ) single point of a molecule in the DFT code, with a search for lower electronic states, 2 runs (5 to 6 atoms): 36 to 47 s each on 8 vCPUs (Intel Xeon).", "ωB97M-V single point of a molecule in the DFT code, with a search for lower electronic states, 2 runs (5 to 6 atoms): 39 to 45 s each on 8 vCPUs (AMD EPYC).", "HSE06-D3(BJ) single point, with a search for lower electronic states (109 atoms): 16 s on one H200.", "ωB97M-V single point, with a search for lower electronic states (109 atoms): 30 s on one H200.", "rev-vdW-DF2 single points on 4 structures in the DFT code, with a search for lower electronic states, 2 runs (145 atoms): 316 s each on 16 vCPUs (Intel Xeon).", "optB88-vdW single points on 4 structures in the DFT code, with a search for lower electronic states, 2 runs (145 atoms): 313 to 417 s each on 16 vCPUs (AMD EPYC, Intel Xeon).", "HSE06-D3(BJ) single points on 4 structures in the DFT code, with a search for lower electronic states, 2 runs (145 atoms): 50 to 59 s each on one H200.", "ωB97M-V single points on 4 structures in the DFT code, with a search for lower electronic states, 2 runs (145 atoms): 125 to 136 s each on one H200.", "r²SCAN+rVV10 force constants by finite differences in the DFT code, 18 runs (36 to 145 atoms): 84 to 3,603 s each on 16 vCPUs (AMD EPYC, Intel Xeon).", "HSE06-D3(BJ) single point, with a search for lower electronic states (145 atoms): 16 s on one H100.", "ωB97M-V single point, with a search for lower electronic states (145 atoms): 46 s on one H100.", "r²SCAN+rVV10 force constants by finite differences in the DFT code (6 atoms): 327 s on 8 vCPUs (Intel Xeon)."]}